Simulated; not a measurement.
{"formula": "SrZn2O3", "space_group": "Immm", "property": "infrared spectrum", "method": {"name": "r²SCAN, from the harmonic vibrations at Γ and the Born charges", "program": "dft", "known_error": "In our tests of r²SCAN on 200 measured infrared and Raman lines of 41 crystals, half of the frequencies were within 1.6% and nine in ten within 7%, soft ones worst, but no intensity was compared with a measurement."}, "notes": ["By symmetry, the optical modes are 2Ag + 2B2g + 2B3g, seen in Raman spectra alone; and 3B1u + 3B2u + 3B3u, seen in infrared spectra alone.", "Only a few kinds of bond are examined in naming a mode's motion, so it may also stretch others.", "The lines are at their harmonic, transverse frequencies. Stability away from Γ wasn't calculated. Intensities are areas, averaged over directions and for a mole of the formula as it's written. A relative one has the largest as 100, and is null where symmetry forbids the line. Brackets give the direction of the field that is absorbed. Only the main shares of the kinetic energy are given.", "The remaining notes are on the crystal's structure and ground state.", "The gap of an oxide of Zn, Cd, In or tetravalent Sn in r²SCAN is often half the real one."], "caution": "Some of these results are doubtful; see the notes after them.", "values": {"infrared_active_lines": 9, "strongest_line_cm-1": 188, "its_intensity_km_per_mol": 942, "total_intensity_km_per_mol": 3576, "highest_polar_longitudinal_frequency_cm-1": 647, "lines": [{"frequency_cm-1": 96, "symmetry": "B3u (∥ a)", "relative_intensity": 0, "raman_active": false, "kinetic_energy": "Sr 45%, Zn 32%, O 23%"}, {"frequency_cm-1": 124, "symmetry": "B2u (∥ b)", "relative_intensity": 17, "raman_active": false, "kinetic_energy": "Sr 67%, Zn 20%"}, {"frequency_cm-1": 124, "symmetry": "B3u (∥ a)", "relative_intensity": 25, "raman_active": false, "kinetic_energy": "O 77%, Sr 22%"}, {"frequency_cm-1": 156, "symmetry": "B2g", "relative_intensity": null, "raman_active": true, "kinetic_energy": "Zn 96%"}, {"frequency_cm-1": 171, "symmetry": "B1u (∥ c)", "relative_intensity": 18, "raman_active": false, "kinetic_energy": "Sr 66%, Zn 20%"}, {"frequency_cm-1": 184, "symmetry": "B3g", "relative_intensity": null, "raman_active": true, "kinetic_energy": "Zn 99%"}, {"frequency_cm-1": 188, "symmetry": "B2u (∥ b)", "relative_intensity": 100, "raman_active": false, "kinetic_energy": "O 71%, Zn 28%"}, {"frequency_cm-1": 252, "symmetry": "Ag", "relative_intensity": null, "raman_active": true, "kinetic_energy": "Zn 98%"}, {"frequency_cm-1": 316, "symmetry": "B3u (∥ a)", "relative_intensity": 90, "raman_active": false, "kinetic_energy": "O 82%, Zn 18%", "motion": "stretches Zn–O"}, {"frequency_cm-1": 325, "symmetry": "B2u (∥ b)", "relative_intensity": 20, "raman_active": false, "kinetic_energy": "O 97%", "motion": "stretches Zn–O"}, {"frequency_cm-1": 348, "symmetry": "B1u (∥ c)", "relative_intensity": 85, "raman_active": false, "kinetic_energy": "O 71%, Zn 28%", "motion": "stretches Zn–O"}, {"frequency_cm-1": 383, "symmetry": "Ag", "relative_intensity": null, "raman_active": true, "kinetic_energy": "O 98%"}, {"frequency_cm-1": 420, "symmetry": "B2g", "relative_intensity": null, "raman_active": true, "kinetic_energy": "O 96%", "motion": "stretches Zn–O"}, {"frequency_cm-1": 473, "symmetry": "B3g", "relative_intensity": null, "raman_active": true, "kinetic_energy": "O 99%", "motion": "stretches Zn–O"}, {"frequency_cm-1": 586, "symmetry": "B1u (∥ c)", "relative_intensity": 25, "raman_active": false, "kinetic_energy": "O 97%", "motion": "stretches Zn–O"}]}, "structure": {"cell": {"a": 3.322, "b": 4.261, "c": 10.433}, "sites": [["Sr", "2a", 0, 0, 0], ["Zn", "4i", 0, 0, 0.3119], ["O", "2c", 0.5, 0.5, 0], ["O", "4j", 0.5, 0, 0.1986]], "relaxed_in": "r²SCAN", "starting_structure": "a calculated one from the Open Quantum Materials Database"}, "ground_state": {"method": "r²SCAN", "program": "dft", "energy_above_hull_meV_per_atom": 33, "magnetic_order": "none"}, "notes_on_the_results": {"notes": ["The second strongest line, at 316 cm⁻¹, is 90% as strong as the strongest, so a small error could make them change places.", "The Born charges, as means over directions and each element's atoms, are 2.60 for Sr, 2.15 for Zn and −2.30 for O. A line's dipole needn't follow from the mean Born charges, since their principal values run from −2.75 to −1.78 for O.", "The remaining notes are on the crystal's structure and ground state.", "The crystal's relaxation began in space group Pmmn with 12 atoms in the primitive cell, and ended within 0.03 Å of the higher symmetry of space group Immm."]}, "run_times": {"this_property": ["r²SCAN DFPT Γ-point phonons, permittivity and Born charges with their ground state (6 atoms, 200 k-points, further k-points of its own for the field's response): 25 s on 16 vCPUs (Intel Xeon)."]}}